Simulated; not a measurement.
{"formula": "SnAs4Se7", "space_group": "P-3m1", "property": "Seebeck coefficient against doping and temperature", "of": {"carriers": "holes"}, "method": {"name": "Boltzmann equation at a constant relaxation time, on r²SCAN's bands with spin–orbit coupling and without rVV10", "program": "The DFT code and BoltzTraP2 26.3.1", "known_error": "In our tests on 18 doped crystals with gaps under 1 eV in r²SCAN, it missed 76 measured coefficients by 24 μV/K in the median, and nine in ten by under 100. Our checks add no k-points between the lines that a note describes, so a value can occasionally be off by several times what they show, above all where many bands cross near an edge, as in a supercell."}, "notes": ["The undoped values hang on the gap, and the coefficient above all on the assumption that electrons and holes have the same relaxation time. At 300 K they hold only for a perfect crystal, since a real one's defects can outnumber so few carriers.", "Each mass is that of one parabolic band with as many holes and the same conductivity or Seebeck coefficient. Those are of the holes alone, and count the undoped crystal's own among them.", "The values without an axis are for grains of all orientations side by side.", "While one sign of carrier conducts, the coefficient depends on how the relaxation time changes with energy, and not on its length. The second set of values has scattering in proportion to the density of states, which in doped crystals missed measurements by more, nearly always falling short, and sometimes had the wrong sign.", "The highest power factor is sought among the dopings of 10¹⁷ to 10²¹ per cm³ that give the coefficient the carriers' own sign, and leave the Fermi level within 0.5 eV of the gap.", "Doping only moves the Fermi level in the static crystal's bands, which is crude at 10²¹ per cm³. Phonon drag and polarons are left out, and whether the crystal can be so doped or so heated isn't calculated."], "caution": "Some of these results are doubtful; see the notes after them.", "values": {"net_doping_per_cm3": [1e+18, 1e+19, 1e+20, 1e+21], "seebeck_coefficient_microvolt_per_K": {"300 K": [553, 366, 170, 45], "600 K": [-30, 285, 246, 84], "900 K": [-50, 17, 253, 125]}, "seebeck_coefficient_with_scattering_by_density_of_states_microvolt_per_K": {"300 K": [355, 350, 150, 8], "600 K": [-251, -202, 180, 52], "900 K": [-158, -168, -31, 79]}, "seebeck_coefficient_by_axis_microvolt_per_K": {"a": {"300 K": [541, 355, 156, 45], "600 K": [-70, 250, 234, 90], "900 K": [-81, -20, 241, 134]}, "c": {"300 K": [672, 478, 280, 45], "600 K": [452, 474, 297, 68], "900 K": [268, 316, 300, 94]}}, "conductivity_over_relaxation_time_1e18_per_ohm_m_s": {"300 K": [0.046, 0.45, 4.2, 23], "600 K": [0.33, 0.42, 3.0, 20], "900 K": [1.3, 1.3, 2.6, 18]}, "conductivity_over_relaxation_time_by_axis_1e18_per_ohm_m_s": {"a": {"300 K": [0.063, 0.62, 5.5, 22], "600 K": [0.46, 0.54, 3.7, 22], "900 K": [1.8, 1.7, 3.1, 21]}, "c": {"300 K": [0.012, 0.12, 1.4, 24], "600 K": [0.075, 0.2, 1.8, 17], "900 K": [0.34, 0.42, 1.7, 13]}}, "undoped_seebeck_coefficient_microvolt_per_K": {"300 K": -180, "600 K": -76, "900 K": -57}, "undoped_seebeck_coefficient_with_scattering_by_density_of_states_microvolt_per_K": {"300 K": -495, "600 K": -244, "900 K": -157}, "undoped_seebeck_coefficient_by_axis_microvolt_per_K": {"a": {"300 K": -202, "600 K": -111, "900 K": -87}, "c": {"300 K": 250, "600 K": 425, "900 K": 261}}, "undoped_conductivity_over_relaxation_time_1e18_per_ohm_m_s": {"300 K": 0.0092, "600 K": 0.35, "900 K": 1.3}, "undoped_conductivity_over_relaxation_time_by_axis_1e18_per_ohm_m_s": {"a": {"300 K": 0.013, "600 K": 0.49, "900 K": 1.8}, "c": {"300 K": 0.0013, "600 K": 0.067, "900 K": 0.34}}, "undoped_carriers_of_each_sign_per_cm3": {"300 K": 5.7e+16, "600 K": 3e+18, "900 K": 1.6e+19}, "fermi_level_below_the_valence_band_top_eV": {"300 K": [-0.12, -0.06, 0.01, 0.14], "600 K": [-0.23, -0.17, -0.05, 0.13], "900 K": [-0.26, -0.24, -0.12, 0.11]}, "conductivity_mass_in_electron_masses": {"300 K": [0.62, 0.62, 0.68, 1.2], "600 K": [0.88, 0.88, 0.93, 1.4], "900 K": [1.1, 1.1, 1.2, 1.5]}, "seebeck_mass_in_electron_masses": {"300 K": [1.7, 1.7, 1.6, 1.5], "600 K": [1.6, 1.6, 1.6, 1.5], "900 K": [1.6, 1.6, 1.6, 1.6]}, "highest_power_factor_over_relaxation_time_1e10_W_per_m_K2_s": {"300 K": 12, "600 K": 22, "900 K": 30}, "doping_at_that_power_factor_per_cm3": {"300 K": 9e+19, "600 K": 3e+20, "900 K": 5e+20}, "seebeck_coefficient_at_that_power_factor_microvolt_per_K": {"300 K": 180, "600 K": 172, "900 K": 165}, "gap_of_these_bands_eV": 0.31}, "structure": {"cell": {"a": 3.837, "c": 22.207}, "sites": [["Sn", "1a", 0, 0, 0], ["As", "2d", "1/3", "2/3", 0.1644], ["As", "2d", "1/3", "2/3", 0.4222], ["Se", "1b", 0, 0, 0.5], ["Se", "2c", 0, 0, 0.2275], ["Se", "2d", "1/3", "2/3", 0.6422], ["Se", "2d", "1/3", "2/3", 0.9148]], "relaxed_in": "r²SCAN+rVV10", "starting_structure": "a calculated one from the Alexandria database"}, "ground_state": {"method": "r²SCAN+rVV10", "program": "dft", "energy_above_hull_meV_per_atom": 66, "magnetic_order": "none"}, "notes_on_the_results": {"notes": ["The undoped crystal's own electrons and holes change the coefficient by 10 μV/K or more up to 10¹⁸ per cm³ at 300 K, up to 10¹⁹ at 600 K and up to 10²⁰ at 900 K, and the second set's often at heavier doping and lower temperature too. Those values, of which some even have their sign reversed, hang on the gap, and on giving electrons and holes the same relaxation time. r²SCAN usually makes a gap too narrow. HSE06 gives these bands a gap of 0.42 eV.", "The bands have a gap of 0.31 eV, against a gap of 0.36 eV without spin–orbit coupling.", "The sums count the calculated bands' states within 1.2 eV of the band edges, with BoltzTraP2's limit on the Fermi function's argument (fd._FD_XMAX) set to 60. For the second set, our script finds the mean squared velocity at each energy in bins of 0.005 meV, on up to eight randomly shifted k-meshes.", "BoltzTraP2 interpolated the bands from 664 k-points that symmetry leaves distinct, and misses further points near the edges by about 3 meV. The crystal's lattice planes lie up to 22.2 Å apart, so each k-point near a band edge was put on a line of 16 across the zone, at right angles to those planes. As a check, the sums were repeated with lines of half as many, and with a Fourier series that is smoother from one line to the next, each time with other random shifts. That changes the given tables of Seebeck coefficients and conductivities by 4% or less, with a coefficient's size taken as at least 86 μV/K and at most 500.", "The remaining notes are on the crystal's structure and ground state.", "In r²SCAN+rVV10, a gap as narrow as this crystal's is often half the real one, or less."]}, "run_times": {"this_property": ["r²SCAN single point, 2 runs (12 atoms): 9 s (36 k-points) and 17 s (200 k-points) on 4 vCPUs (AMD EPYC).", "r²SCAN single point with band energies (12 atoms, 144 k-points, bands at 61 k-points): 9 s on 16 vCPUs (AMD EPYC).", "r²SCAN single point with band energies, 4 runs (12 atoms, 144 k-points): from 13 s (bands at 15 k-points) to 16 s (bands at 11 k-points) on 4 vCPUs (AMD EPYC), summing to 57 s.", "r²SCAN+SOC single point with band energies, 3 runs (12 atoms, 144 k-points): from 28 s (bands at 28 k-points) to 89 s (bands at 101 k-points) on 16 vCPUs (Intel Xeon), summing to 3.1 min.", "r²SCAN+SOC single point with band energies, 3 runs (12 atoms, 144 k-points): from 79 s to 2.1 min (both of those: bands at 168 k-points) on 16 vCPUs (Intel Xeon), summing to 5.5 min.", "BoltzTraP2, band interpolation and Boltzmann transport, 3 runs (12 atoms, 12 bands): from 13 s (336 irreducible k-points) to 50 s (664 irreducible k-points) on 4 vCPUs (AMD EPYC), summing to 1.7 min.", "Together these used 2.5 vCPU-hours."]}}